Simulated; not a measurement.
{"formula": "Ag2UBr6", "space_group": "R-3", "property": "effective masses", "method": {"name": "r²SCAN+U without spin–orbit coupling or phonons, as the bare bands' conductivity masses, averaged over each edge's carriers at 300 K", "program": "The DFT code and BoltzTraP2 26.3.1"}, "notes": ["A carrier's mass is the harmonic mean over directions.", "The distance to the next band is the least at one k-point, among the states within 0.1 eV of the edge.", "A density-of-states mass is that of one band with both spins which would hold as many carriers.", "The moments are held in their order, which a real crystal may have lost at 300 K. Another order, even of nearly the same energy, can halve or double a heavy mass.", "These masses can depend strongly on the U, and with the same U two codes differed by a quarter in one of our tests. Real carriers in such a crystal may hop as small polarons, which are left out.", "In reality an actinide's 5f bands are much changed by spin–orbit coupling and by correlation, which are left out, so the figures for any edge that is made of them are only a rough guide.", "Coordinates of k are in the reciprocal axes of the conventional cell.", "The remaining notes are on the crystal's structure and ground state.", "The ground state's moments on uranium are the spins alone, without the orbital moments that spin–orbit coupling brings. The real moments on uranium, and their order, may be quite different, or they may vanish.", "In our tests on UO₂, CeO₂ and CeF₃, the gap in r²SCAN+U was about 1 to 3 eV too narrow (against the measured gaps in Chen and Kaltsoyannis, J. Phys. Chem. C 126, 11426, 2022; Lukens et al., Chemical Science, 2023; and Itoh et al., Journal of Luminescence, 2009).", "With spin–orbit coupling a gap in r²SCAN+U is usually too narrow, so it needn't be nearer the real one than the gap without.", "r²SCAN+U can choose the wrong magnetic order, or give one to a crystal that really has none."], "caution": "Some of these results are doubtful; see the notes after them.", "structure": {"cell": {"a": 7.057, "c": 19.831}, "sites": [["Ag", "6c", 0, 0, 0.1829], ["U", "3a", 0, 0, 0], ["Br", "18f", 0.0145, 0.3254, 0.0843]], "relaxed_in": "r²SCAN+U (U = 1 eV on uranium)", "starting_structure": "a calculated one from the Alexandria database"}, "values": {"electron_mass_mₑ": 14, "electron_masses_by_direction_mₑ": {"in the ab plane": 11, "along c": 46}, "electron_density_of_states_mass_mₑ": 14, "effective_density_of_conduction_states_at_300_K_per_cm3": 1.3e+21, "conduction_bottom_at": "near k = (0.46, −0.41, 0.08)", "distance_to_the_next_conduction_band_of_its_spin_eV": 0.0, "distance_to_the_conduction_bottom_of_the_other_spin_eV": 1.03, "hole_mass_mₑ": 3.6, "hole_masses_by_direction_mₑ": {"in the ab plane": 2.8, "along c": 8.6}, "hole_density_of_states_mass_mₑ": 5.8, "effective_density_of_valence_states_at_300_K_per_cm3": 3.5e+20, "valence_top_at": "near k = (0.29, 0.35, 0.33)", "distance_to_the_next_valence_band_of_its_spin_eV": 0.18, "distance_to_the_valence_top_of_the_other_spin_eV": 0.28}, "ground_state": {"method": "r²SCAN+U", "program": "dft", "energy_above_hull_meV_per_atom": 2, "magnetic_order": "ferromagnetic", "kind_of_order_is_decided_in_this_method": false}, "notes_on_the_results": {"notes": ["HSE06 puts the conduction bottom at zone-boundary point k = (0.5, 0, 0.5), so the electrons' masses may differ from these.", "The gap of these bands, 1.49 eV, is well under HSE06's, 2.79, so their edges may be other states than the real ones, or have other shapes.", "The remaining notes are on the crystal's structure and ground state.", "The magnetic order is undecided, since the lowest states are too close to rank with confidence. The spins lie 7.1 Å or more apart and hardly couple, so they would be paramagnetic at all but the lowest temperatures.", "The gap depends on the order: in r²SCAN+U and on the same k-points, another state, with opposed spins and no net moment, has a gap that is 0.05 eV wider."], "on_the_method": {"known_error": "We have no test on magnets or on bands as narrow as its electrons' and holes', whose masses depend strongly on the functional and the U, and whose real carriers often hop as small polarons."}}, "run_times": {"this_property": ["r²SCAN+U single point with band energies, 6 runs (9 atoms, 200 k-points, spin-polarised): from 31 s (bands at 2 k-points) to 82 s (bands at 274 k-points) on 16 vCPUs (Intel Xeon), summing to 5.6 min.", "BoltzTraP2, band interpolation and Boltzmann transport (9 atoms, 12 bands, 459 irreducible k-points): 6 s on 4 vCPUs (AMD EPYC).", "Together these used 90 vCPU-minutes."]}}